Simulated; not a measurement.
{"property": "capture of carriers at a defect's level", "host": "α-Al₂O₃", "formula": "Al2O3", "space_group": "R-3c", "defect": "a vacancy of Al", "symbol": "v_Al", "level": "(+1/0)", "method": "Every value is calculated by DFT, and not measured, in our plane-wave PAW DFT code. Each is under its method's name: the screened hybrid HSE06; DD-r²SCAN, which is r²SCAN with a share of 1/ε∞ = 0.322 of unscreened exact exchange; the middle-range hybrid HISS; or plain r²SCAN, whose gap is too narrow. The cell has 190 sites, on r²SCAN's lattice, with one mean-value k-point and smooth cutoffs centred on 510 eV (HSE06 and HISS) and 540 eV (DD-r²SCAN and r²SCAN). Each charge's start came from a search of many sites, shapes and spins in r²SCAN and HSE06, on an earlier build. HSE06 relaxed those starts. To find two states that a downhill path joins, one charge's structure is then given the other charge and relaxed. Each method relaxed both states at those spins, and followed each along the line through the minima, with closed shells kept unpolarised. Lower electronic states were searched for at both minima's structures, and not at the other points. The points take a looser SCF tolerance than the default, which moved a test's energy by under 0.2 meV. Where the carrier leaves its orbital on the defect, the difference of the two curves is extended as a straight line. Levels have Kumagai and Oba's correction (Phys. Rev. B 89, 195205), and count from that method's own band edges. The ions beyond the cell are added, as a second vibration that a point charge displaces, to the relaxation energies, Huang–Rhys factors, light, barriers and cross-sections. Cross-sections follow Alkauskas, Yan and Van de Walle (Phys. Rev. B 90, 075202), on each method's anharmonic curves. All take HSE06's electron–phonon coupling with the bands within 26 meV of the edge, uncorrected for the cell's charge, and a point charge's Sommerfeld factor at HSE06's harmonic mean mass. That analysis is by our own code. There is no spin–orbit coupling, dispersion term, vibrational entropy or narrowing of the gap by vibrations.", "lab_check": {"result": "This kind missed most of the marks that were set before it was compared with measurements. Only its levels passed. The figures are HSE06's, mostly for Si, Ge and GaN, and no gate oxide or silicon nitride was checked.", "levels": "Passed in HSE06 and DD-r²SCAN, and missed in the other two. 55 of 57 were found, and missed by 0.13 eV on average (10% of the gap), and by up to 0.67. DD-r²SCAN's missed by 0.13, HISS's by 0.18 and r²SCAN's by 0.28. Differences within a host missed by 0.14 eV, which is 90% of their mean size, though those over 0.2 eV had the right sign in 93% of pairs. The only three in oxides (Ga₂O₃ and ZnO) were all about 0.4 eV too shallow (34 to 71% of their depth). HSE06's gaps of GaN and AlN are 8% too narrow, and the other hybrids' 5 to 16% too wide. Oxides' gaps may be further off.", "relaxation_energies": "Missed. 20 were too large by 0.17 eV on average (53% of the measured mean), as an offset and not a factor, and the other hybrids' were larger still. In GaN about 0.07 eV of that comes from how the measured ones are defined. Changes within a host were good to 28%, and those over 0.1 eV had the right sign in 96% of pairs. Ten phonon energies were 37% too low, largely as they leave out the ions beyond the cell.", "light": "Missed. All 16 energies were too low, by 0.45 eV on average (17%; DD-r²SCAN's missed by 12% and HISS's by 11%) and by up to 1.3 in ZnO, though changes over 0.2 eV within a host all had the right sign. Ten widths in GaN were within 11% on average, but their order was unreliable.", "cross_sections": "Missed badly. 30 of 44 got a value. The 16 that release under three times their relaxation energy were off by a median factor of 10, and by up to 10⁵. The other 14 were off by a median factor of about 6,000, and by up to 10¹⁰ or more, nearly all too low, as were all 7 at attractive centres.", "barriers": "Missed. The cross-sections' own had a value for only 11, which missed by 0.02 eV on average, or as much as their size. Of the 16 classical barriers on the curves, 8 were under 0.1 eV, and the rest were 0.12 to 2.3 eV. So a high barrier or a small cross-section here doesn't show that the real capture is slow."}, "known_error": "A random sample, of 69 levels of 25 defects, was repeated in HSE06 in a cell about twice as large, at one k-point. In gaps over 2 eV the levels moved by 0.3% of the gap on average, the relaxation energies by 1.5% of their mean and the barriers by 5% of theirs. In narrower gaps those were 1.3%, 7% and 27%, the last mostly in a few cases. Cross-sections typically moved under twofold, but at worst by over 10⁵ (in Ge). By the later, fuller set of those repeats, about one in nine distances between the minima, and one in seven Huang–Rhys factors, moved by 10% or more. Searching 26 crossings in all coordinates changed their barriers by about 20% of their mean, and lowered 5 by over 0.1 eV. In a small cell, VASP's HSE06 repeated 172 sums of the two relaxation energies to 0.3% of their mean in the wider gaps, and to 0.5% in the narrower. In one more it ended in another electronic state, and was 55% higher. A barrier that rests on an extended curve is rough. Searching 61 defects again, with three times the random moves, found a lower state at 7 of their 183 stable charges (4%).", "definitions": "Q is the mass-weighted distance along the straight line from the higher charge's minimum (x = 0) to the lower's (x = 1). A charge's relaxation energy is its energy at the other's structure above its own minimum. Its phonon energy is from the cell's curvature along Q about that minimum, and its Huang–Rhys factor counts the phonons in its relaxation. A barrier on the curves is the least classical energy at which the two states meet, with the carrier at its band's edge. Tunnelling or a crossing off the line can make a real activation energy far lower, and a repulsive centre's field adds to it. Marcus's is (released − λ)²/4λ, for the mean relaxation energy λ, where the two are within twofold. A capture is inverted if it releases more than the final charge's relaxation energy. Light's energies are vertical ones, between the level and that band's edge. They're given where they lie in the gap and both charges keep the carrier on the defect, and don't show that it glows. A width is at half height, for a Gaussian. It takes one vibration along the line for all those in the cell, and so is narrower than they would give wherever soft and stiff ones both take part. A cross-section is for direct capture by many phonons alone, into one final structure, and is the coefficient over √(3kT/m), with the density-of-states mass. It leaves out capture through excited or hydrogen-like states, other vibrations, Auger capture and light, so a real one can be far larger. The carrier is taken to be in its band, though many oxides trap holes by themselves. A host's atom between the sites, with an empty site beside it, has sometimes just swung aside by about 1 Å, with its bonds whole. A small v is a vacancy.", "notes_with_values_in_HSE06_unless_they_name_another_method": ["Some of these results are doubtful; see the notes after them."], "band_gap_eV": {"HSE06": 8.11, "DD-r²SCAN": 10.15, "HISS": 9.45, "r²SCAN": 7.15}, "level_above_valence_band_eV": {"HSE06": 1.18, "DD-r²SCAN": 1.85, "HISS": 1.67, "r²SCAN": 0.0}, "distance_between_the_minima_u½Å": {"HSE06": 4.95, "DD-r²SCAN": 4.93, "HISS": 4.95, "r²SCAN": 4.73}, "longest_move_of_an_atom_Å": {"HSE06": 0.9, "DD-r²SCAN": 0.88, "HISS": 0.89, "r²SCAN": 0.9}, "part_of_each_relaxation_energy_from_ions_beyond_the_cell_eV": 0.39, "states": [{"charge": 1, "net_spin_μB": 2, "structure_in_HSE06": "A 6-fold site of Al is empty. Of the host's other atoms, these have drawn together: O–O from 2.73 to 1.47 Å. Of the host's other atoms, these have drawn apart: O–Al from 1.97 to 2.94 Å."}, {"charge": 0, "net_spin_μB": 3, "structure_in_HSE06": "A 6-fold site of Al is empty."}], "electron_capture": {"reaction": "v_Al(+1) + e⁻ → v_Al(0)", "centre": "attractive", "energy_released_eV": {"HSE06": 6.93, "DD-r²SCAN": 8.3, "HISS": 7.77, "r²SCAN": 7.15}}, "hole_capture": {"reaction": "v_Al(0) + h⁺ → v_Al(+1)", "centre": "neutral", "energy_released_eV": {"HSE06": 1.18, "DD-r²SCAN": 1.85, "HISS": 1.67, "r²SCAN": 0.0}}, "agreement_between_methods": {"the_level_lies": {"in the gap's lower half": "HSE06, DD-r²SCAN and HISS", "outside the gap": "r²SCAN"}}, "atoms_in_HSE06": {"bonds_and_near_distances_that_change_most_Å_from_+1_to_0": ["O1–O2 1.475 → 2.972", "O1–Al5 2.939 → 1.953", "O3–O1 3.384 → 4.089", "O1–O5 2.697 → 3.090", "Al1–O2 2.316 → 1.986", "O2–O4 3.882 → 4.175", "O1–Al2 2.097 → 1.956", "Al4–O8 1.893 → 2.025", "Al3–O1 1.994 → 1.872"], "shortest_distances_between_a_vacancy's_neighbours_Å": ["O–O 1.47 → 2.97 (2.73 in the perfect crystal)", "O–O 2.64 → 2.63 (2.53 in the perfect crystal)", "O–O 2.62 → 2.70 (2.53 in the perfect crystal)", "O–O 2.57 → 2.80 (2.62 in the perfect crystal)", "O–O 2.68 → 2.80 (2.62 in the perfect crystal)", "O–O 2.81 → 2.68 (2.53 in the perfect crystal)"], "columns": "atom | place at x = 0, in Å from the defect's middle | move to x = 1, in Å | moments at x = 0 and 1, in μB | Bader charges likewise", "nearest_atoms": ["O1 | 1.44 0.40 0.23 | 0.40 -0.50 0.62 | 0.03 0.74 | -0.81 -1.05", "O2 | 1.03 1.17 -0.96 | -0.27 0.23 -0.52 | 0.00 0.74 | -0.94 -1.04", "O3 | -1.49 0.01 -1.41 | -0.04 0.00 -0.04 | 0.02 0.01 | -1.69 -1.70", "O4 | -1.05 -1.55 0.85 | 0.02 0.00 0.01 | 0.72 0.73 | -1.05 -1.05", "O5 | -0.82 1.70 0.90 | 0.09 -0.10 -0.02 | 0.73 0.07 | -1.04 -1.64", "O6 | 0.76 -1.38 -1.49 | 0.00 0.08 0.05 | 0.01 0.04 | -1.70 -1.67", "Al1 | -0.04 -0.13 -2.55 | -0.01 0.08 -0.01 | 0.00 0.01 | 2.59 2.59", "Al2 | 2.27 -1.34 -0.59 | 0.01 -0.05 0.04 | 0.00 0.01 | 2.59 2.59", "Al3 | 2.36 1.48 1.63 | 0.04 -0.03 0.11 | 0.00 0.01 | 2.58 2.59", "Al4 | -2.47 1.37 1.73 | 0.13 0.01 -0.09 | 0.01 0.00 | 2.59 2.59", "Al5 | 2.44 -1.48 2.25 | -0.03 0.09 -0.05 | 0.00 0.01 | 2.57 2.59", "O7 | 1.65 2.61 -3.43 | -0.01 0.02 -0.04 | 0.00 0.09 | -1.72 -1.66", "O8 | -3.85 1.38 3.02 | 0.02 -0.01 -0.02 | 0.00 0.00 | -1.73 -1.72"]}, "host_crystal": {"primitive_cell_Å": ["-4.7596 0.0000 0.0000", "2.3798 -4.1219 0.0000", "-2.3798 1.3740 4.3321"], "supercell_matrix": [[-2, -3, -1], [0, 2, -1], [3, 0, -1]], "nearest_image_Å": 12.7, "means_over_directions_in_r²SCAN": {"optical_permittivity": 3.1, "static_permittivity": 10.1, "mean_longitudinal_optical_phonon_meV": 108}, "masses_of_one_band_and_valley_in_HSE06": {"electron": {"density_of_states": 0.38, "harmonic_mean": 0.38}, "hole": {"density_of_states": 2.1, "harmonic_mean": 0.9}}}, "notes_on_the_results": {"notes_with_values_in_HSE06_unless_they_name_another_method": ["In r²SCAN the search's lowest v_Al(+1) had a net spin of 4 μB, but that method's values here are at HSE06's spin.", "This v_Al(0) lies 0.09 eV above the lowest that was found at that charge, and so is metastable. The level between the two charges' lowest states is at 1.10 eV from the valence band's edge.", "In HSE06, DD-r²SCAN, HISS and r²SCAN the carrier couldn't be followed, since in HSE06 another atom's moment also reverses between the two states, so there are no curves.", "In r²SCAN the level lies outside the gap, so one of the two charges would give up its carrier to a band."]}, "run_times": ["HSE06 relaxation and search for lower electronic states in our DFT code, 4 runs (189 atoms): 22 to 43 s each on one H200.", "HSE06 in our DFT code: both charges' relaxations, the points of both curves, and the searches for lower electronic states (189 atoms): 286 s on one H200.", "HSE06 relaxation of the perfect supercell, and band edges in the primitive cell, in our DFT code (190 atoms): 22 s on one H200.", "HSE06 electron–phonon couplings with the band edges in our DFT code (189 atoms): 73 s on one H200.", "DD-r²SCAN in our DFT code: both charges' relaxations, the points of both curves, and the searches for lower electronic states (189 atoms): 400 s on one H200.", "DD-r²SCAN relaxation of the perfect supercell, and band edges in the primitive cell, in our DFT code (190 atoms): 14 s on one H200.", "HISS in our DFT code: both charges' relaxations, the points of both curves, and the searches for lower electronic states (189 atoms): 408 s on one H200.", "HISS relaxation of the perfect supercell, and band edges in the primitive cell, in our DFT code (190 atoms): 28 s on one H200.", "r²SCAN in our DFT code: both charges' relaxations, the points of both curves, and the searches for lower electronic states (189 atoms): 1,147 s on 32 vCPUs (AMD EPYC).", "r²SCAN relaxation of the perfect supercell, and band edges in the primitive cell, in our DFT code (190 atoms): 12 s on 32 vCPUs (AMD EPYC)."]}